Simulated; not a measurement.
{"material": "amorphous Ta₀.₉Si₀.₁O₂.₄₅ on 4H-SiC", "family": "amorphous insulators on GaN and silicon carbide", "design": {"channel": "4H-SiC", "host": "Ta", "guest": "Si", "share": 0.1, "nitrogen": 0}, "what": "one cell of amorphous Ta₀.₉Si₀.₁O₂.₄₅", "formula": "Ta26O71Si3", "method": "Quenched from the melt with the learned potential PET-MAD, which also gave the vibrations, and relaxed with its cell in r²SCAN (our DFT code). The gap with vibrations is from one snapshot, so its difference from the gap at rest is noisy. A gap is at Γ. It passes over one filled level for every 20 anions, and up to as many empty ones that are spread over fewer than ten atoms. The optical permittivity is from r²SCAN in VASP.", "check_against_measurements": {"summary": "Barriers for holes were compared with 18 photoemission values from three groups, mostly of simple oxides on GaN. A change of insulator within one group's values was 0.63 eV off, against 1.03 eV for predicting no change, but among the metal oxides alone it was hardly better than predicting no change. Barriers for electrons failed the same check (1.6 eV off, no better than no change), and oxynitrides, the interface's own dipole and the other properties are unchecked.", "properties": {"barrier for holes": {"bar": "missed, with an error in a change of 0.63 eV, where 0.5 was allowed and predicting no change gives 1.03", "least_change_taken_as_resolved": "0.65 eV"}}, "failed": {"barrier for electrons": "an error in a change of 1.63 eV, against a bar of 0.50 and 1.60 for predicting no change"}}, "known_limit": "Against 12 measured cases on GaN and SiC, ten of this method's conduction edges were within about 0.8 eV, as often high as low. MgO's was about 3 eV too low, and that of an oxide of Al and Ti 1.5 eV too high. So a change in the barrier for electrons between insulators was no better than predicting none.", "caveats": ["By our own rule, a cell is partly crystallised if its cations' strongest Bragg peak is over half a perfect crystal's. Glassy ones have 0.15 to 0.4 of it, and some lie between.", "The hybrid's gaps of these glasses can miss those of real films by about 2 eV either way. Silica's is 9.9 eV against a measured 8.9 (Afanas'ev and Stesmans, 2000), and MgO's barriers on GaN are 2.3 eV for holes and 0.1 for electrons, against a measured 1.2 and 2.8 (Supardan and colleagues, 2019)."], "quench_ps": 14.1, "partly_crystallised": false, "density_g_cm3": 6.455, "optical_permittivity_zz": 3.877, "gap_ev": {"r2scan": 4.062, "hse06": 5.134, "dielectric_dependent_pbe0": 5.975, "dielectric_dependent_pbe0_with_vibrations": 5.533}, "cations": {"Si": {"anions_around": 4.0, "median_bond_angstrom": 1.631}, "Ta": {"anions_around": 5.5, "median_bond_angstrom": 1.942}}, "largest_force_left_ev_angstrom": 0.033, "structure_from_learned_potential": {"lattice_angstrom": [[11.507, 0.0, 0.0], [0.0, 11.507, 0.0], [0.0, 0.0, 11.507]], "sites_fractional": [["O", 0.9729, 0.0723, 0.5846], ["O", 0.5733, 0.92, 0.5423], ["O", 0.3482, 0.3742, 0.6718], ["Si", 0.0339, 0.8609, 0.8264], ["Ta", 0.6971, 0.6335, 0.7537], ["O", 0.8514, 0.0668, 0.8734], ["O", 0.0102, 0.1372, 0.2902], ["Ta", 0.544, 0.2109, 0.8264], ["O", 0.1252, 0.3246, 0.6292], ["O", 0.7938, 0.242, 0.0377], ["Ta", 0.6631, 0.7752, 0.4631], ["O", 0.5038, 0.0974, 0.704], ["O", 0.0157, 0.2653, 0.0608], ["Ta", 0.3692, 0.2036, 0.0854], ["O", 0.2171, 0.9832, 0.3003], ["O", 0.5009, 0.7246, 0.4743], ["O", 0.1036, 0.9423, 0.1181], ["O", 0.876, 0.0743, 0.1388], ["O", 0.5163, 0.3111, 0.3249], ["O", 0.4821, 0.0584, 0.3107], ["Ta", 0.76, 0.0747, 0.0041], ["Ta", 0.3086, 0.7162, 0.8454], ["O", 0.3907, 0.5351, 0.2535], ["O", 0.8974, 0.286, 0.684], ["O", 0.1615, 0.5393, 0.2031], ["O", 0.6207, 0.0945, 0.9153], ["O", 0.7424, 0.062, 0.3497], ["O", 0.384, 0.4464, 0.4804], ["Ta", 0.0263, 0.3802, 0.7519], ["O", 0.5472, 0.5566, 0.7253], ["Ta", 0.9494, 0.9037, 0.5541], ["O", 0.5186, 0.2198, 0.136], ["Ta", 0.4961, 0.4375, 0.6255], ["O", 0.5703, 0.3072, 0.6809], ["Si", 0.8275, 0.7828, 0.9891], ["Ta", 0.2581, 0.3375, 0.5312], ["Ta", 0.6105, 0.0713, 0.5851], ["O", 0.1053, 0.5696, 0.4769], ["O", 0.5984, 0.1734, 0.4646], ["Ta", 0.7811, 0.5978, 0.2188], ["O", 0.7502, 0.0909, 0.6668], ["O", 0.9796, 0.3612, 0.2777], ["Ta", 0.0492, 0.9823, 0.2746], ["Ta", 0.5697, 0.6274, 0.002], ["Ta", 0.0703, 0.4915, 0.3283], ["Ta", 0.9103, 0.2391, 0.1901], ["O", 0.928, 0.5763, 0.2931], ["O", 0.1322, 0.368, 0.8824], ["O", 0.9493, 0.9169, 0.7273], ["O", 0.1974, 0.1584, 0.986], ["O", 0.3505, 0.9652, 0.4931], ["O", 0.9511, 0.8037, 0.9251], ["O", 0.6551, 0.057, 0.1518], ["O", 0.4674, 0.5164, 0.0479], ["O", 0.6787, 0.5334, 0.9217], ["O", 0.732, 0.7391, 0.8914], ["O", 0.9058, 0.4098, 0.8802], ["Ta", 0.3325, 0.0796, 0.3618], ["Ta", 0.1322, 0.6532, 0.6187], ["O", 0.1032, 0.9734, 0.8758], ["O", 0.9113, 0.8872, 0.2618], ["Ta", 0.3045, 0.5149, 0.1108], ["O", 0.2524, 0.7454, 0.5355], ["O", 0.0046, 0.7522, 0.5866], ["O", 0.3021, 0.1896, 0.2371], ["O", 0.3558, 0.0385, 0.0609], ["O", 0.6502, 0.8539, 0.3108], ["O", 0.7403, 0.6649, 0.3757], ["O", 0.2918, 0.3609, 0.0791], ["O", 0.5918, 0.4816, 0.4962], ["O", 0.4159, 0.237, 0.9146], ["O", 0.7555, 0.2594, 0.255], ["O", 0.1313, 0.7681, 0.7781], ["O", 0.3853, 0.8172, 0.7184], ["O", 0.0293, 0.1946, 0.8285], ["O", 0.7714, 0.9031, 0.0453], ["O", 0.1752, 0.3765, 0.3947], ["O", 0.8492, 0.6982, 0.0996], ["Ta", 0.512, 0.4662, 0.3488], ["Ta", 0.2091, 0.9819, 0.0039], ["O", 0.6909, 0.7309, 0.6245], ["O", 0.2756, 0.846, 0.9485], ["O", 0.2685, 0.6141, 0.7225], ["O", 0.6446, 0.5039, 0.2645], ["Ta", 0.7582, 0.9492, 0.239], ["O", 0.6552, 0.3184, 0.8823], ["Ta", 0.7752, 0.3954, 0.9655], ["Ta", 0.9068, 0.1287, 0.7216], ["O", 0.4696, 0.7112, 0.9037], ["Si", 0.0945, 0.2464, 0.9459], ["O", 0.8032, 0.8812, 0.497], ["O", 0.6357, 0.6838, 0.1343], ["O", 0.8043, 0.4657, 0.1128], ["O", 0.8084, 0.5419, 0.7135], ["Ta", 0.3921, 0.8238, 0.5569], ["O", 0.051, 0.533, 0.7068], ["O", 0.2708, 0.6119, 0.9782], ["O", 0.0523, 0.9233, 0.4304], ["Ta", 0.6146, 0.1733, 0.2851], ["O", 0.3087, 0.1916, 0.486]]}, "structure_after_r2scan": {"lattice_angstrom": [[11.479, -0.196, -0.086], [-0.196, 12.105, -0.101], [-0.086, -0.101, 10.973]], "sites_fractional": [["O", 0.9854, 0.0473, 0.6134], ["O", 0.5688, 0.9179, 0.5334], ["O", 0.3317, 0.4022, 0.6794], ["Si", 0.0303, 0.8467, 0.8287], ["Ta", 0.7142, 0.6304, 0.7509], ["O", 0.861, 0.06, 0.8682], ["O", 0.0116, 0.1506, 0.3126], ["Ta", 0.5471, 0.2089, 0.8145], ["O", 0.1249, 0.3134, 0.6314], ["O", 0.8063, 0.2379, 0.0356], ["Ta", 0.6525, 0.7777, 0.4645], ["O", 0.5244, 0.1023, 0.6802], ["O", 0.0284, 0.2697, 0.0778], ["Ta", 0.3643, 0.1984, 0.08], ["O", 0.2048, 0.0007, 0.2933], ["O", 0.4921, 0.7285, 0.4769], ["O", 0.0866, 0.9623, 0.107], ["O", 0.8841, 0.0764, 0.1511], ["O", 0.5248, 0.3175, 0.3138], ["O", 0.4782, 0.0638, 0.3197], ["Ta", 0.767, 0.0785, 0.0032], ["Ta", 0.3076, 0.7219, 0.8595], ["O", 0.3991, 0.5282, 0.2439], ["O", 0.9038, 0.2859, 0.6723], ["O", 0.1625, 0.5191, 0.1907], ["O", 0.6343, 0.1027, 0.907], ["O", 0.7141, 0.052, 0.3756], ["O", 0.388, 0.4308, 0.4754], ["Ta", 0.0296, 0.3822, 0.7514], ["O", 0.5523, 0.5636, 0.748], ["Ta", 0.9491, 0.8891, 0.5553], ["O", 0.5195, 0.2109, 0.128], ["Ta", 0.485, 0.4508, 0.6384], ["O", 0.5508, 0.3224, 0.6836], ["Si", 0.8276, 0.7908, 0.9995], ["Ta", 0.2544, 0.3347, 0.5301], ["Ta", 0.6268, 0.0697, 0.5521], ["O", 0.1216, 0.567, 0.4709], ["O", 0.5977, 0.1958, 0.4666], ["Ta", 0.7851, 0.5997, 0.2265], ["O", 0.7581, 0.0989, 0.6494], ["O", 0.9657, 0.3653, 0.2948], ["Ta", 0.0331, 0.0012, 0.2709], ["Ta", 0.5697, 0.6103, 0.9802], ["Ta", 0.0713, 0.4884, 0.3255], ["Ta", 0.9157, 0.2388, 0.2038], ["O", 0.9347, 0.5759, 0.2968], ["O", 0.1366, 0.3701, 0.8902], ["O", 0.9307, 0.867, 0.7279], ["O", 0.195, 0.1586, 0.9826], ["O", 0.3415, 0.9663, 0.496], ["O", 0.9584, 0.8085, 0.9478], ["O", 0.6588, 0.0596, 0.1515], ["O", 0.4638, 0.5007, 0.0165], ["O", 0.6998, 0.5287, 0.9148], ["O", 0.7408, 0.7343, 0.8929], ["O", 0.9071, 0.4088, 0.8771], ["Ta", 0.326, 0.0808, 0.3707], ["Ta", 0.1375, 0.655, 0.6176], ["O", 0.1052, 0.9636, 0.8509], ["O", 0.8966, 0.9001, 0.2665], ["Ta", 0.3083, 0.5007, 0.0998], ["O", 0.2549, 0.7486, 0.5332], ["O", 0.0172, 0.7482, 0.5598], ["O", 0.3068, 0.1892, 0.2388], ["O", 0.351, 0.0404, 0.0504], ["O", 0.6389, 0.8479, 0.2983], ["O", 0.7393, 0.6764, 0.3748], ["O", 0.2984, 0.3504, 0.0724], ["O", 0.5844, 0.5007, 0.5081], ["O", 0.414, 0.2197, 0.8975], ["O", 0.7583, 0.2451, 0.265], ["O", 0.1233, 0.7545, 0.7828], ["O", 0.3812, 0.8273, 0.7282], ["O", 0.0247, 0.2046, 0.8365], ["O", 0.7693, 0.9081, 0.0458], ["O", 0.1716, 0.3733, 0.3914], ["O", 0.8409, 0.7108, 0.1158], ["Ta", 0.5167, 0.4635, 0.3491], ["Ta", 0.2016, 0.9842, 0.9947], ["O", 0.6883, 0.7301, 0.626], ["O", 0.2591, 0.843, 0.9642], ["O", 0.2764, 0.6267, 0.723], ["O", 0.6554, 0.5015, 0.2758], ["Ta", 0.7442, 0.9518, 0.2454], ["O", 0.6506, 0.3167, 0.8916], ["Ta", 0.7785, 0.3931, 0.969], ["Ta", 0.9102, 0.1367, 0.7201], ["O", 0.4661, 0.7152, 0.9168], ["Si", 0.1006, 0.2525, 0.9541], ["O", 0.7984, 0.8792, 0.4972], ["O", 0.6297, 0.6541, 0.1253], ["O", 0.8086, 0.4661, 0.1181], ["O", 0.824, 0.5505, 0.6956], ["Ta", 0.3916, 0.8334, 0.5608], ["O", 0.0624, 0.5251, 0.6994], ["O", 0.2699, 0.61, 0.9808], ["O", 0.0466, 0.9383, 0.4282], ["Ta", 0.607, 0.1783, 0.2841], ["O", 0.3037, 0.1924, 0.4947]]}, "run_times": ["r²SCAN and HSE06 on the channel's crystal in our DFT code (8 atoms): 8 s on 16 vCPUs (Intel Xeon).", "melt, quench and vibrations of the glass with PET-MAD, 6 runs (100 atoms): 1,555 to 1,980 s each on 4 vCPUs (AMD EPYC).", "r²SCAN relaxation of the glass in our DFT code, 6 runs (100 atoms): 198 to 371 s each on 16 vCPUs (AMD EPYC, Intel Xeon).", "levels of the glass in our DFT code, once with HSE06 and twice with dielectric-dependent PBE0, 6 runs (100 atoms): 230 to 503 s each on 16 vCPUs (AMD EPYC, Intel Xeon).", "melt and quench of the insulator on the channel with PET-MAD, 10 runs (273 atoms): 655 to 1,589 s each on 16 vCPUs (AMD EPYC, Intel Xeon).", "r²SCAN relaxation of the stack in our DFT code, 10 runs (369 atoms): 170 to 363 s each on 16 vCPUs (AMD EPYC, Intel Xeon)."]}